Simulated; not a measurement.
{"material": "amorphous B₀.₉P₀.₁O₁.₆ on 4H-SiC", "family": "amorphous insulators on GaN and silicon carbide", "design": {"channel": "4H-SiC", "host": "B", "guest": "P", "share": 0.1, "nitrogen": 0}, "what": "one periodic stack of amorphous B₀.₉P₀.₁O₁.₆ and 4H-SiC(0001), with two interfaces", "formula": "B41C120H24O86P5Si120", "method": "Quenched from the melt with the learned potential PET-MAD, and partly relaxed in r²SCAN with the channel's inner planes held. The barriers use this stack's line-up, HSE06 edges for the channel, and dielectric-dependent PBE0 edges for the vibrating glass. The channel is two mirrored halves, whose backs are capped with hydrogen and face each other across a gap.", "check_against_measurements": {"summary": "Barriers for holes were compared with 18 photoemission values from three groups, mostly of simple oxides on GaN. A change of insulator within one group's values was 0.63 eV off, against 1.03 eV for predicting no change, but among the metal oxides alone it was hardly better than predicting no change. Barriers for electrons failed the same check (1.6 eV off, no better than no change), and oxynitrides, the interface's own dipole and the other properties are unchecked.", "properties": {"barrier for holes": {"bar": "missed, with an error in a change of 0.63 eV, where 0.5 was allowed and predicting no change gives 1.03", "least_change_taken_as_resolved": "0.65 eV"}}, "failed": {"barrier for electrons": "an error in a change of 1.63 eV, against a bar of 0.50 and 1.60 for predicting no change"}}, "known_limit": "Against 12 measured cases on GaN and SiC, ten of this method's conduction edges were within about 0.8 eV, as often high as low. MgO's was about 3 eV too low, and that of an oxide of Al and Ti 1.5 eV too high. So a change in the barrier for electrons between insulators was no better than predicting none.", "caveats": ["By our own rule, a cell is partly crystallised if its cations' strongest Bragg peak is over half a perfect crystal's. Glassy ones have 0.15 to 0.4 of it, and some lie between.", "The hybrid's gaps of these glasses can miss those of real films by about 2 eV either way. Silica's is 9.9 eV against a measured 8.9 (Afanas'ev and Stesmans, 2000), and MgO's barriers on GaN are 2.3 eV for holes and 0.1 for electrons, against a measured 1.2 and 2.8 (Supardan and colleagues, 2019)."], "quench_ps": 13.8, "partly_crystallised": false, "strongest_bragg_peak_of_the_cations": 0.213, "barriers_ev": {"electrons": 1.838, "holes": 5.542}, "r2scan_gap_at_one_k_point_ev": 2.173, "largest_force_left_ev_angstrom": 0.191, "structure_from_learned_potential": {"lattice_angstrom": [[9.228, 5.328, 0.0], [-9.228, 5.328, 0.0], [0.0, 0.0, 49.395]], "sites_fractional": [["Si", 0.9936, 0.4962, 0.554], ["Si", 0.1639, 0.8314, 0.553], ["Si", 0.9987, 0.0042, 0.5546], ["Si", 0.1593, 0.3285, 0.5557], ["Si", 0.3243, 0.6705, 0.5572], ["Si", 0.3308, 0.1636, 0.5532], ["Si", 0.4986, 0.497, 0.555], ["Si", 0.6676, 0.8309, 0.5551], ["Si", 0.4945, 0.0045, 0.5561], ["Si", 0.6617, 0.3384, 0.5555], ["Si", 0.8297, 0.6715, 0.5545], ["Si", 0.8348, 0.1639, 0.5548], ["C", 0.1609, 0.6633, 0.5413], ["C", 0.3304, 0.9978, 0.5407], ["C", 0.1663, 0.1677, 0.5415], ["C", 0.3298, 0.5018, 0.5453], ["C", 0.4979, 0.8352, 0.5449], ["C", 0.4962, 0.3319, 0.5411], ["C", 0.6617, 0.6641, 0.5412], ["C", 0.83, 0.9971, 0.541], ["C", 0.6663, 0.1698, 0.5443], ["C", 0.8297, 0.5027, 0.5425], ["C", 0.9986, 0.8362, 0.5423], ["C", 0.9973, 0.3327, 0.5413], ["Si", 0.1659, 0.6656, 0.5036], ["Si", 0.333, 0.9996, 0.5033], ["Si", 0.1665, 0.1669, 0.5037], ["Si", 0.3324, 0.5005, 0.505], ["Si", 0.4995, 0.8338, 0.505], ["Si", 0.4996, 0.3333, 0.5035], ["Si", 0.6658, 0.6661, 0.5036], ["Si", 0.8327, 0.9993, 0.5036], ["Si", 0.6666, 0.1673, 0.5047], ["Si", 0.8325, 0.5004, 0.504], ["Si", 0.9997, 0.8342, 0.5039], ["Si", 0.9997, 0.3331, 0.5037], ["C", 0.1667, 0.5, 0.4912], ["C", 0.3333, 0.8333, 0.4912], ["C", 0.1667, 1.0, 0.4912], ["C", 0.3333, 0.3333, 0.4912], ["C", 0.5, 0.6667, 0.4912], ["C", 0.5, 0.1667, 0.4912], ["C", 0.6667, 0.5, 0.4912], ["C", 0.8333, 0.8333, 0.4912], ["C", 0.6667, 1.0, 0.4912], ["C", 0.8333, 0.3333, 0.4912], ["C", 0.0, 0.6667, 0.4912], ["C", 0.0, 0.1667, 0.4912], ["Si", 0.1667, 0.5, 0.4529], ["Si", 0.3333, 0.8333, 0.4529], ["Si", 0.1667, 1.0, 0.4529], ["Si", 0.3333, 0.3333, 0.4529], ["Si", 0.5, 0.6667, 0.4529], ["Si", 0.5, 0.1667, 0.4529], ["Si", 0.6667, 0.5, 0.4529], ["Si", 0.8333, 0.8333, 0.4529], ["Si", 0.6667, 1.0, 0.4529], ["Si", 0.8333, 0.3333, 0.4529], ["Si", 0.0, 0.6667, 0.4529], ["Si", 0.0, 0.1667, 0.4529], ["C", 0.1667, 0.6667, 0.4401], ["C", 0.3333, 0.0, 0.4401], ["C", 0.1667, 0.1667, 0.4401], ["C", 0.3333, 0.5, 0.4401], ["C", 0.5, 0.8333, 0.4401], ["C", 0.5, 0.3333, 0.4401], ["C", 0.6667, 0.6667, 0.4401], ["C", 0.8333, 0.0, 0.4401], ["C", 0.6667, 0.1667, 0.4401], ["C", 0.8333, 0.5, 0.4401], ["C", 0.0, 0.8333, 0.4401], ["C", 0.0, 0.3333, 0.4401], ["Si", 0.1667, 0.6667, 0.4019], ["Si", 0.3333, 0.0, 0.4019], ["Si", 0.1667, 0.1667, 0.4019], ["Si", 0.3333, 0.5, 0.4019], ["Si", 0.5, 0.8333, 0.4019], ["Si", 0.5, 0.3333, 0.4019], ["Si", 0.6667, 0.6667, 0.4019], ["Si", 0.8333, 0.0, 0.4019], ["Si", 0.6667, 0.1667, 0.4019], ["Si", 0.8333, 0.5, 0.4019], ["Si", 0.0, 0.8333, 0.4019], ["Si", 0.0, 0.3333, 0.4019], ["C", 1.0, 0.5, 0.3892], ["C", 0.1667, 0.8333, 0.3892], ["C", 0.0, 0.0, 0.3892], ["C", 0.1667, 0.3333, 0.3892], ["C", 0.3333, 0.6667, 0.3892], ["C", 0.3333, 0.1667, 0.3892], ["C", 0.5, 0.5, 0.3892], ["C", 0.6667, 0.8333, 0.3892], ["C", 0.5, 1.0, 0.3892], ["C", 0.6667, 0.3333, 0.3892], ["C", 0.8333, 0.6667, 0.3892], ["C", 0.8333, 0.1667, 0.3892], ["Si", 1.0, 0.5, 0.3509], ["Si", 0.1667, 0.8333, 0.3509], ["Si", 0.0, 0.0, 0.3509], ["Si", 0.1667, 0.3333, 0.3509], ["Si", 0.3333, 0.6667, 0.3509], ["Si", 0.3333, 0.1667, 0.3509], ["Si", 0.5, 0.5, 0.3509], ["Si", 0.6667, 0.8333, 0.3509], ["Si", 0.5, 1.0, 0.3509], ["Si", 0.6667, 0.3333, 0.3509], ["Si", 0.8333, 0.6667, 0.3509], ["Si", 0.8333, 0.1667, 0.3509], ["C", 0.1667, 0.6667, 0.3381], ["C", 0.3333, 0.0, 0.3381], ["C", 0.1667, 0.1667, 0.3381], ["C", 0.3333, 0.5, 0.3381], ["C", 0.5, 0.8333, 0.3381], ["C", 0.5, 0.3333, 0.3381], ["C", 0.6667, 0.6667, 0.3381], ["C", 0.8333, 0.0, 0.3381], ["C", 0.6667, 0.1667, 0.3381], ["C", 0.8333, 0.5, 0.3381], ["C", 0.0, 0.8333, 0.3381], ["C", 0.0, 0.3333, 0.3381], ["H", 0.1667, 0.6667, 0.3165], ["H", 0.3333, 0.0, 0.3165], ["H", 0.1667, 0.1667, 0.3165], ["H", 0.3333, 0.5, 0.3165], ["H", 0.5, 0.8333, 0.3165], ["H", 0.5, 0.3333, 0.3165], ["H", 0.6667, 0.6667, 0.3165], ["H", 0.8333, 0.0, 0.3165], ["H", 0.6667, 0.1667, 0.3165], ["H", 0.8333, 0.5, 0.3165], ["H", 0.0, 0.8333, 0.3165], ["H", 0.0, 0.3333, 0.3165], ["Si", 0.9977, 0.5045, 0.9977], ["Si", 0.1731, 0.8341, 1.0], ["Si", 0.0092, 0.0082, 0.9995], ["Si", 0.1689, 0.3296, 0.9986], ["Si", 0.3356, 0.6711, 0.0006], ["Si", 0.3288, 0.1688, 0.9998], ["Si", 0.5052, 0.5062, 0.9995], ["Si", 0.6731, 0.8393, 0.0015], ["Si", 0.5008, 0.0027, 0.0004], ["Si", 0.6636, 0.3325, 0.9981], ["Si", 0.8285, 0.6683, 0.9996], ["Si", 0.8335, 0.1618, 0.9997], ["C", 0.1655, 0.665, 0.013], ["C", 0.3349, 0.0031, 0.0127], ["C", 0.1684, 0.1695, 0.0149], ["C", 0.3353, 0.5022, 0.0113], ["C", 0.5029, 0.8367, 0.0131], ["C", 0.5006, 0.3357, 0.0117], ["C", 0.6672, 0.6707, 0.0138], ["C", 0.8393, 0.0024, 0.0138], ["C", 0.6688, 0.1692, 0.0121], ["C", 0.8307, 0.5004, 0.0114], ["C", 0.0021, 0.8336, 0.0108], ["C", 0.0, 0.3358, 0.01], ["Si", 0.1657, 0.6657, 0.0509], ["Si", 0.3333, 0.0006, 0.0508], ["Si", 0.1668, 0.1672, 0.0515], ["Si", 0.3336, 0.4998, 0.0503], ["Si", 0.5004, 0.8339, 0.0511], ["Si", 0.5001, 0.3337, 0.0503], ["Si", 0.6667, 0.6673, 0.0514], ["Si", 0.835, 0.0008, 0.0513], ["Si", 0.6671, 0.1675, 0.0506], ["Si", 0.8327, 0.4998, 0.0502], ["Si", 0.0004, 0.8335, 0.0501], ["Si", 0.0001, 0.3339, 0.0498], ["C", 0.1667, 0.5, 0.0636], ["C", 0.3333, 0.8333, 0.0636], ["C", 0.1667, 1.0, 0.0636], ["C", 0.3333, 0.3333, 0.0636], ["C", 0.5, 0.6667, 0.0636], ["C", 0.5, 0.1667, 0.0636], ["C", 0.6667, 0.5, 0.0636], ["C", 0.8333, 0.8333, 0.0636], ["C", 0.6667, 1.0, 0.0636], ["C", 0.8333, 0.3333, 0.0636], ["C", 0.0, 0.6667, 0.0636], ["C", 0.0, 0.1667, 0.0636], ["Si", 0.1667, 0.5, 0.1019], ["Si", 0.3333, 0.8333, 0.1019], ["Si", 0.1667, 1.0, 0.1019], ["Si", 0.3333, 0.3333, 0.1019], ["Si", 0.5, 0.6667, 0.1019], ["Si", 0.5, 0.1667, 0.1019], ["Si", 0.6667, 0.5, 0.1019], ["Si", 0.8333, 0.8333, 0.1019], ["Si", 0.6667, 1.0, 0.1019], ["Si", 0.8333, 0.3333, 0.1019], ["Si", 0.0, 0.6667, 0.1019], ["Si", 0.0, 0.1667, 0.1019], ["C", 0.1667, 0.6667, 0.1147], ["C", 0.3333, 0.0, 0.1147], ["C", 0.1667, 0.1667, 0.1147], ["C", 0.3333, 0.5, 0.1147], ["C", 0.5, 0.8333, 0.1147], ["C", 0.5, 0.3333, 0.1147], ["C", 0.6667, 0.6667, 0.1147], ["C", 0.8333, 0.0, 0.1147], ["C", 0.6667, 0.1667, 0.1147], ["C", 0.8333, 0.5, 0.1147], ["C", 0.0, 0.8333, 0.1147], ["C", 0.0, 0.3333, 0.1147], ["Si", 0.1667, 0.6667, 0.1529], ["Si", 0.3333, 0.0, 0.1529], ["Si", 0.1667, 0.1667, 0.1529], ["Si", 0.3333, 0.5, 0.1529], ["Si", 0.5, 0.8333, 0.1529], ["Si", 0.5, 0.3333, 0.1529], ["Si", 0.6667, 0.6667, 0.1529], ["Si", 0.8333, 0.0, 0.1529], ["Si", 0.6667, 0.1667, 0.1529], ["Si", 0.8333, 0.5, 0.1529], ["Si", 0.0, 0.8333, 0.1529], ["Si", 0.0, 0.3333, 0.1529], ["C", 1.0, 0.5, 0.1656], ["C", 0.1667, 0.8333, 0.1656], ["C", 0.0, 0.0, 0.1656], ["C", 0.1667, 0.3333, 0.1656], ["C", 0.3333, 0.6667, 0.1656], ["C", 0.3333, 0.1667, 0.1656], ["C", 0.5, 0.5, 0.1656], ["C", 0.6667, 0.8333, 0.1656], ["C", 0.5, 1.0, 0.1656], ["C", 0.6667, 0.3333, 0.1656], ["C", 0.8333, 0.6667, 0.1656], ["C", 0.8333, 0.1667, 0.1656], ["Si", 1.0, 0.5, 0.2039], ["Si", 0.1667, 0.8333, 0.2039], ["Si", 0.0, 0.0, 0.2039], ["Si", 0.1667, 0.3333, 0.2039], ["Si", 0.3333, 0.6667, 0.2039], ["Si", 0.3333, 0.1667, 0.2039], ["Si", 0.5, 0.5, 0.2039], ["Si", 0.6667, 0.8333, 0.2039], ["Si", 0.5, 1.0, 0.2039], ["Si", 0.6667, 0.3333, 0.2039], ["Si", 0.8333, 0.6667, 0.2039], ["Si", 0.8333, 0.1667, 0.2039], ["C", 0.1667, 0.6667, 0.2167], ["C", 0.3333, 0.0, 0.2167], ["C", 0.1667, 0.1667, 0.2167], ["C", 0.3333, 0.5, 0.2167], ["C", 0.5, 0.8333, 0.2167], ["C", 0.5, 0.3333, 0.2167], ["C", 0.6667, 0.6667, 0.2167], ["C", 0.8333, 0.0, 0.2167], ["C", 0.6667, 0.1667, 0.2167], ["C", 0.8333, 0.5, 0.2167], ["C", 0.0, 0.8333, 0.2167], ["C", 0.0, 0.3333, 0.2167], ["H", 0.1667, 0.6667, 0.2383], ["H", 0.3333, 0.0, 0.2383], ["H", 0.1667, 0.1667, 0.2383], ["H", 0.3333, 0.5, 0.2383], ["H", 0.5, 0.8333, 0.2383], ["H", 0.5, 0.3333, 0.2383], ["H", 0.6667, 0.6667, 0.2383], ["H", 0.8333, 0.0, 0.2383], ["H", 0.6667, 0.1667, 0.2383], ["H", 0.8333, 0.5, 0.2383], ["H", 0.0, 0.8333, 0.2383], ["H", 0.0, 0.3333, 0.2383], ["O", 0.1539, 0.7097, 0.6268], ["O", 0.822, 0.8658, 0.877], ["O", 0.4509, 0.8299, 0.6521], ["B", 0.0133, 0.683, 0.6332], ["O", 0.6251, 0.7748, 0.8475], ["B", 0.608, 0.2872, 0.9385], ["O", 0.1996, 0.3956, 0.7444], ["O", 0.3297, 0.8664, 0.6829], ["P", 0.4342, 0.2367, 0.7455], ["O", 0.0155, 0.0917, 0.8909], ["B", 0.3269, 0.7527, 0.6679], ["O", 0.3039, 0.1677, 0.9676], ["O", 0.5015, 0.6208, 0.7062], ["O", 0.3013, 0.7588, 0.8015], ["O", 0.4271, 0.5833, 0.8242], ["O", 0.7131, 0.5456, 0.8822], ["O", 0.9982, 0.029, 0.5872], ["B", 0.2174, 0.4007, 0.8744], ["O", 0.7422, 0.8543, 0.7584], ["B", 0.8635, 0.7888, 0.6499], ["B", 0.478, 0.3747, 0.6523], ["P", 0.1672, 0.6231, 0.7973], ["B", 0.4413, 0.4886, 0.6935], ["B", 0.8843, 0.5374, 0.8175], ["O", 0.3653, 0.063, 0.6278], ["O", 0.164, 0.4941, 0.817], ["O", 0.1774, 0.1653, 0.9285], ["O", 0.3668, 0.2395, 0.6576], ["B", 0.2324, 0.534, 0.7498], ["B", 0.4668, 0.6968, 0.7231], ["O", 0.9923, 0.1649, 0.6279], ["P", 0.8519, 0.5574, 0.8682], ["O", 0.4717, 0.0205, 0.5888], ["O", 0.8345, 0.8249, 0.6742], ["O", 0.2516, 0.6084, 0.6711], ["B", 0.7933, 0.2897, 0.7993], ["O", 0.0377, 0.0373, 0.9675], ["O", 0.9858, 0.5207, 0.9644], ["O", 0.9101, 0.3336, 0.6248], ["O", 0.9806, 0.8703, 0.911], ["O", 0.6443, 0.984, 0.9333], ["B", 0.9942, 0.1573, 0.5955], ["O", 0.1255, 0.2926, 0.5878], ["O", 0.7854, 0.408, 0.8081], ["O", 0.3416, 0.1525, 0.5861], ["O", 0.9405, 0.636, 0.9261], ["O", 0.6492, 0.3583, 0.5885], ["B", 0.8518, 0.9615, 0.6811], ["B", 0.1243, 0.1928, 0.9072], ["O", 0.6861, 0.8169, 0.5877], ["O", 0.5548, 0.3627, 0.7326], ["B", 0.7937, 0.0741, 0.8199], ["O", 0.8826, 0.3191, 0.7284], ["O", 0.5122, 0.4828, 0.5879], ["B", 0.7134, 0.0966, 0.6761], ["O", 0.5343, 0.5314, 0.9665], ["O", 0.6548, 0.3303, 0.9648], ["O", 0.8485, 0.6054, 0.8374], ["B", 0.9086, 0.33, 0.7012], ["O", 0.3166, 0.3742, 0.7041], ["O", 0.2854, 0.2336, 0.7436], ["B", 0.8058, 0.2234, 0.7479], ["B", 0.7567, 0.892, 0.8563], ["O", 0.7958, 0.6622, 0.967], ["B", 0.7206, 0.9866, 0.956], ["O", 0.9842, 0.4917, 0.5869], ["O", 0.4998, 0.0037, 0.9676], ["O", 0.1713, 0.6634, 0.9324], ["O", 0.183, 0.3384, 0.8978], ["O", 0.333, 0.6906, 0.9675], ["O", 0.0337, 0.4552, 0.694], ["B", 0.1262, 0.4811, 0.6731], ["O", 0.7315, 0.0749, 0.7431], ["O", 0.426, 0.115, 0.7604], ["O", 0.5073, 0.4831, 0.6705], ["B", 0.2091, 0.7382, 0.6011], ["B", 0.5729, 0.4142, 0.6022], ["B", 0.5669, 0.7113, 0.8241], ["B", 0.6656, 0.6058, 0.9536], ["O", 0.7801, 0.7831, 0.6281], ["O", 0.6691, 0.6191, 0.9255], ["O", 0.8096, 0.123, 0.967], ["O", 0.1695, 0.8225, 0.5859], ["O", 0.9857, 0.7752, 0.6468], ["O", 0.9785, 0.7045, 0.8798], ["B", 0.9702, 0.7403, 0.9068], ["B", 0.5663, 0.0458, 0.943], ["O", 0.3463, 0.6533, 0.7388], ["O", 0.2321, 0.3482, 0.848], ["O", 0.8455, 0.9648, 0.7134], ["O", 0.7383, 0.9868, 0.6721], ["O", 0.8099, 0.0232, 0.8441], ["P", 0.7282, 0.9361, 0.7334], ["B", 0.9298, 0.4563, 0.6126], ["O", 0.8233, 0.2353, 0.6822], ["O", 0.1047, 0.376, 0.6545], ["O", 0.2626, 0.5498, 0.8669], ["O", 0.1425, 0.549, 0.7689], ["B", 0.2689, 0.3398, 0.7297], ["O", 0.7821, 0.0037, 0.7958], ["B", 0.2932, 0.1235, 0.6408], ["O", 0.561, 0.1512, 0.9289], ["B", 0.7172, 0.8689, 0.7857], ["O", 0.8744, 0.4329, 0.869], ["O", 0.5755, 0.0755, 0.6736], ["O", 0.8006, 0.2042, 0.819], ["B", 0.2434, 0.731, 0.9557], ["O", 0.6885, 0.8588, 0.9683], ["O", 0.1504, 0.0741, 0.6368], ["B", 0.9995, 0.2966, 0.6366], ["B", 0.1732, 0.1685, 0.9574], ["P", 0.2789, 0.5046, 0.8375], ["O", 0.8238, 0.6929, 0.5872], ["O", 0.625, 0.7438, 0.7988], ["B", 0.7661, 0.7662, 0.6012], ["O", 0.619, 0.3789, 0.9183], ["O", 0.9969, 0.0769, 0.6725], ["O", 0.0234, 0.6152, 0.8055], ["O", 0.7963, 0.2713, 0.7725], ["B", 0.4627, 0.9413, 0.6689], ["B", 0.3925, 0.076, 0.6008], ["B", 0.6677, 0.5146, 0.9097], ["O", 0.1978, 0.8203, 0.9674], ["O", 0.8631, 0.1545, 0.5866], ["B", 0.9417, 0.9449, 0.8933], ["O", 0.9017, 0.5481, 0.627], ["B", 0.0289, 0.6039, 0.9408], ["B", 0.0507, 0.1031, 0.6476], ["O", 0.2943, 0.6865, 0.5898], ["O", 0.5608, 0.4039, 0.6294], ["O", 0.5685, 0.8451, 0.7242], ["O", 0.1728, 0.3019, 0.9667]]}, "structure_after_r2scan": {"lattice_angstrom": [[9.228, 5.328, 0.0], [-9.228, 5.328, 0.0], [0.0, 0.0, 49.395]], "sites_fractional": [["Si", 0.9955, 0.4959, 0.5538], ["Si", 0.1654, 0.8305, 0.5533], ["Si", 0.0003, 0.0031, 0.5544], ["Si", 0.1611, 0.3283, 0.5555], ["Si", 0.3268, 0.6695, 0.5569], ["Si", 0.3323, 0.1632, 0.5532], ["Si", 0.5002, 0.4964, 0.5549], ["Si", 0.6692, 0.8307, 0.5553], ["Si", 0.4964, 0.0036, 0.5559], ["Si", 0.6639, 0.3377, 0.555], ["Si", 0.8312, 0.6709, 0.5545], ["Si", 0.8359, 0.1633, 0.5548], ["C", 0.1626, 0.6629, 0.5414], ["C", 0.3313, 0.9971, 0.5409], ["C", 0.168, 0.1671, 0.5415], ["C", 0.3314, 0.501, 0.5454], ["C", 0.4997, 0.8347, 0.545], ["C", 0.4974, 0.3312, 0.5411], ["C", 0.663, 0.6638, 0.5414], ["C", 0.831, 0.9967, 0.5411], ["C", 0.6676, 0.169, 0.5443], ["C", 0.8315, 0.5024, 0.5426], ["C", 0.0002, 0.8353, 0.5426], ["C", 0.9983, 0.3322, 0.5414], ["Si", 0.166, 0.6656, 0.5036], ["Si", 0.333, 0.9993, 0.5033], ["Si", 0.1668, 0.1667, 0.5037], ["Si", 0.3327, 0.5002, 0.5049], ["Si", 0.4999, 0.8336, 0.5049], ["Si", 0.4997, 0.3331, 0.5035], ["Si", 0.666, 0.666, 0.5037], ["Si", 0.8328, 0.9992, 0.5036], ["Si", 0.667, 0.1671, 0.5046], ["Si", 0.8327, 0.5005, 0.504], ["Si", 1.0, 0.834, 0.5039], ["Si", 0.9998, 0.333, 0.5037], ["C", 0.1667, 0.5, 0.4912], ["C", 0.3333, 0.8333, 0.4912], ["C", 0.1667, 1.0, 0.4912], ["C", 0.3333, 0.3333, 0.4912], ["C", 0.5, 0.6667, 0.4912], ["C", 0.5, 0.1667, 0.4912], ["C", 0.6667, 0.5, 0.4912], ["C", 0.8333, 0.8333, 0.4912], ["C", 0.6667, 1.0, 0.4912], ["C", 0.8333, 0.3333, 0.4912], ["C", 0.0, 0.6667, 0.4912], ["C", 0.0, 0.1667, 0.4912], ["Si", 0.1667, 0.5, 0.4529], ["Si", 0.3333, 0.8333, 0.4529], ["Si", 0.1667, 1.0, 0.4529], ["Si", 0.3333, 0.3333, 0.4529], ["Si", 0.5, 0.6667, 0.4529], ["Si", 0.5, 0.1667, 0.4529], ["Si", 0.6667, 0.5, 0.4529], ["Si", 0.8333, 0.8333, 0.4529], ["Si", 0.6667, 1.0, 0.4529], ["Si", 0.8333, 0.3333, 0.4529], ["Si", 0.0, 0.6667, 0.4529], ["Si", 0.0, 0.1667, 0.4529], ["C", 0.1667, 0.6667, 0.4401], ["C", 0.3333, 0.0, 0.4401], ["C", 0.1667, 0.1667, 0.4401], ["C", 0.3333, 0.5, 0.4401], ["C", 0.5, 0.8333, 0.4401], ["C", 0.5, 0.3333, 0.4401], ["C", 0.6667, 0.6667, 0.4401], ["C", 0.8333, 0.0, 0.4401], ["C", 0.6667, 0.1667, 0.4401], ["C", 0.8333, 0.5, 0.4401], ["C", 0.0, 0.8333, 0.4401], ["C", 0.0, 0.3333, 0.4401], ["Si", 0.1667, 0.6667, 0.4019], ["Si", 0.3333, 0.0, 0.4019], ["Si", 0.1667, 0.1667, 0.4019], ["Si", 0.3333, 0.5, 0.4019], ["Si", 0.5, 0.8333, 0.4019], ["Si", 0.5, 0.3333, 0.4019], ["Si", 0.6667, 0.6667, 0.4019], ["Si", 0.8333, 0.0, 0.4019], ["Si", 0.6667, 0.1667, 0.4019], ["Si", 0.8333, 0.5, 0.4019], ["Si", 0.0, 0.8333, 0.4019], ["Si", 0.0, 0.3333, 0.4019], ["C", 1.0, 0.5, 0.3892], ["C", 0.1667, 0.8333, 0.3892], ["C", 0.0, 0.0, 0.3892], ["C", 0.1667, 0.3333, 0.3892], ["C", 0.3333, 0.6667, 0.3892], ["C", 0.3333, 0.1667, 0.3892], ["C", 0.5, 0.5, 0.3892], ["C", 0.6667, 0.8333, 0.3892], ["C", 0.5, 1.0, 0.3892], ["C", 0.6667, 0.3333, 0.3892], ["C", 0.8333, 0.6667, 0.3892], ["C", 0.8333, 0.1667, 0.3892], ["Si", 1.0, 0.5, 0.3509], ["Si", 0.1667, 0.8333, 0.3509], ["Si", 0.0, 0.0, 0.3509], ["Si", 0.1667, 0.3333, 0.3509], ["Si", 0.3333, 0.6667, 0.3509], ["Si", 0.3333, 0.1667, 0.3509], ["Si", 0.5, 0.5, 0.3509], ["Si", 0.6667, 0.8333, 0.3509], ["Si", 0.5, 1.0, 0.3509], ["Si", 0.6667, 0.3333, 0.3509], ["Si", 0.8333, 0.6667, 0.3509], ["Si", 0.8333, 0.1667, 0.3509], ["C", 0.1667, 0.6667, 0.3381], ["C", 0.3333, 0.0, 0.3381], ["C", 0.1667, 0.1667, 0.3381], ["C", 0.3333, 0.5, 0.3381], ["C", 0.5, 0.8333, 0.3381], ["C", 0.5, 0.3333, 0.3381], ["C", 0.6667, 0.6667, 0.3381], ["C", 0.8333, 0.0, 0.3381], ["C", 0.6667, 0.1667, 0.3381], ["C", 0.8333, 0.5, 0.3381], ["C", 0.0, 0.8333, 0.3381], ["C", 0.0, 0.3333, 0.3381], ["H", 0.1667, 0.6667, 0.3165], ["H", 0.3333, 0.0, 0.3165], ["H", 0.1667, 0.1667, 0.3165], ["H", 0.3333, 0.5, 0.3165], ["H", 0.5, 0.8333, 0.3165], ["H", 0.5, 0.3333, 0.3165], ["H", 0.6667, 0.6667, 0.3165], ["H", 0.8333, 0.0, 0.3165], ["H", 0.6667, 0.1667, 0.3165], ["H", 0.8333, 0.5, 0.3165], ["H", 0.0, 0.8333, 0.3165], ["H", 0.0, 0.3333, 0.3165], ["Si", 0.9983, 0.5017, 0.9984], ["Si", 0.1728, 0.8324, 0.0002], ["Si", 0.0083, 0.0061, 0.9999], ["Si", 0.1688, 0.3285, 0.9991], ["Si", 0.3362, 0.6694, 0.0011], ["Si", 0.3292, 0.1669, 0.0002], ["Si", 0.5053, 0.504, 0.9994], ["Si", 0.6727, 0.8374, 0.0018], ["Si", 0.5002, 0.0003, 0.001], ["Si", 0.6641, 0.3301, 0.9986], ["Si", 0.8289, 0.6662, 0.9998], ["Si", 0.833, 0.16, 0.0001], ["C", 0.1657, 0.6635, 0.0132], ["C", 0.3345, 0.0014, 0.0128], ["C", 0.1683, 0.168, 0.015], ["C", 0.3356, 0.5006, 0.0112], ["C", 0.5031, 0.835, 0.0133], ["C", 0.501, 0.334, 0.0116], ["C", 0.6673, 0.6689, 0.0136], ["C", 0.839, 0.0007, 0.0139], ["C", 0.6686, 0.1673, 0.0123], ["C", 0.8312, 0.4987, 0.0114], ["C", 0.0019, 0.832, 0.0107], ["C", 0.0001, 0.3337, 0.0102], ["Si", 0.1657, 0.6655, 0.051], ["Si", 0.3332, 0.0003, 0.0509], ["Si", 0.1667, 0.1668, 0.0516], ["Si", 0.3338, 0.4996, 0.0504], ["Si", 0.5005, 0.8336, 0.0513], ["Si", 0.5001, 0.3334, 0.0504], ["Si", 0.6666, 0.667, 0.0513], ["Si", 0.8349, 0.0004, 0.0513], ["Si", 0.667, 0.1671, 0.0507], ["Si", 0.8327, 0.4995, 0.0503], ["Si", 0.0003, 0.8331, 0.0502], ["Si", 0.9999, 0.3333, 0.05], ["C", 0.1667, 0.5, 0.0636], ["C", 0.3333, 0.8333, 0.0636], ["C", 0.1667, 1.0, 0.0636], ["C", 0.3333, 0.3333, 0.0636], ["C", 0.5, 0.6667, 0.0636], ["C", 0.5, 0.1667, 0.0636], ["C", 0.6667, 0.5, 0.0636], ["C", 0.8333, 0.8333, 0.0636], ["C", 0.6667, 1.0, 0.0636], ["C", 0.8333, 0.3333, 0.0636], ["C", 0.0, 0.6667, 0.0636], ["C", 0.0, 0.1667, 0.0636], ["Si", 0.1667, 0.5, 0.1019], ["Si", 0.3333, 0.8333, 0.1019], ["Si", 0.1667, 1.0, 0.1019], ["Si", 0.3333, 0.3333, 0.1019], ["Si", 0.5, 0.6667, 0.1019], ["Si", 0.5, 0.1667, 0.1019], ["Si", 0.6667, 0.5, 0.1019], ["Si", 0.8333, 0.8333, 0.1019], ["Si", 0.6667, 1.0, 0.1019], ["Si", 0.8333, 0.3333, 0.1019], ["Si", 0.0, 0.6667, 0.1019], ["Si", 0.0, 0.1667, 0.1019], ["C", 0.1667, 0.6667, 0.1147], ["C", 0.3333, 0.0, 0.1147], ["C", 0.1667, 0.1667, 0.1147], ["C", 0.3333, 0.5, 0.1147], ["C", 0.5, 0.8333, 0.1147], ["C", 0.5, 0.3333, 0.1147], ["C", 0.6667, 0.6667, 0.1147], ["C", 0.8333, 0.0, 0.1147], ["C", 0.6667, 0.1667, 0.1147], ["C", 0.8333, 0.5, 0.1147], ["C", 0.0, 0.8333, 0.1147], ["C", 0.0, 0.3333, 0.1147], ["Si", 0.1667, 0.6667, 0.1529], ["Si", 0.3333, 0.0, 0.1529], ["Si", 0.1667, 0.1667, 0.1529], ["Si", 0.3333, 0.5, 0.1529], ["Si", 0.5, 0.8333, 0.1529], ["Si", 0.5, 0.3333, 0.1529], ["Si", 0.6667, 0.6667, 0.1529], ["Si", 0.8333, 0.0, 0.1529], ["Si", 0.6667, 0.1667, 0.1529], ["Si", 0.8333, 0.5, 0.1529], ["Si", 0.0, 0.8333, 0.1529], ["Si", 0.0, 0.3333, 0.1529], ["C", 1.0, 0.5, 0.1656], ["C", 0.1667, 0.8333, 0.1656], ["C", 0.0, 0.0, 0.1656], ["C", 0.1667, 0.3333, 0.1656], ["C", 0.3333, 0.6667, 0.1656], ["C", 0.3333, 0.1667, 0.1656], ["C", 0.5, 0.5, 0.1656], ["C", 0.6667, 0.8333, 0.1656], ["C", 0.5, 1.0, 0.1656], ["C", 0.6667, 0.3333, 0.1656], ["C", 0.8333, 0.6667, 0.1656], ["C", 0.8333, 0.1667, 0.1656], ["Si", 1.0, 0.5, 0.2039], ["Si", 0.1667, 0.8333, 0.2039], ["Si", 0.0, 0.0, 0.2039], ["Si", 0.1667, 0.3333, 0.2039], ["Si", 0.3333, 0.6667, 0.2039], ["Si", 0.3333, 0.1667, 0.2039], ["Si", 0.5, 0.5, 0.2039], ["Si", 0.6667, 0.8333, 0.2039], ["Si", 0.5, 1.0, 0.2039], ["Si", 0.6667, 0.3333, 0.2039], ["Si", 0.8333, 0.6667, 0.2039], ["Si", 0.8333, 0.1667, 0.2039], ["C", 0.1667, 0.6667, 0.2167], ["C", 0.3333, 0.0, 0.2167], ["C", 0.1667, 0.1667, 0.2167], ["C", 0.3333, 0.5, 0.2167], ["C", 0.5, 0.8333, 0.2167], ["C", 0.5, 0.3333, 0.2167], ["C", 0.6667, 0.6667, 0.2167], ["C", 0.8333, 0.0, 0.2167], ["C", 0.6667, 0.1667, 0.2167], ["C", 0.8333, 0.5, 0.2167], ["C", 0.0, 0.8333, 0.2167], ["C", 0.0, 0.3333, 0.2167], ["H", 0.1667, 0.6667, 0.2383], ["H", 0.3333, 0.0, 0.2383], ["H", 0.1667, 0.1667, 0.2383], ["H", 0.3333, 0.5, 0.2383], ["H", 0.5, 0.8333, 0.2383], ["H", 0.5, 0.3333, 0.2383], ["H", 0.6667, 0.6667, 0.2383], ["H", 0.8333, 0.0, 0.2383], ["H", 0.6667, 0.1667, 0.2383], ["H", 0.8333, 0.5, 0.2383], ["H", 0.0, 0.8333, 0.2383], ["H", 0.0, 0.3333, 0.2383], ["O", 0.1622, 0.7067, 0.6271], ["O", 0.8318, 0.8483, 0.8773], ["O", 0.4733, 0.8349, 0.648], ["B", 0.0223, 0.6826, 0.633], ["O", 0.6397, 0.7571, 0.8468], ["B", 0.6163, 0.2816, 0.9388], ["O", 0.2478, 0.407, 0.7475], ["O", 0.3553, 0.8751, 0.6789], ["P", 0.3957, 0.1584, 0.742], ["O", 0.013, 0.0792, 0.8916], ["B", 0.3525, 0.759, 0.6646], ["O", 0.3028, 0.1648, 0.968], ["O", 0.533, 0.6276, 0.7071], ["O", 0.3377, 0.7459, 0.8042], ["O", 0.4439, 0.5561, 0.8257], ["O", 0.741, 0.5436, 0.8822], ["O", 0.0005, 0.0276, 0.5872], ["B", 0.2151, 0.388, 0.8743], ["O", 0.7486, 0.8366, 0.7581], ["B", 0.878, 0.7948, 0.6494], ["B", 0.4959, 0.383, 0.6516], ["P", 0.1993, 0.6183, 0.7978], ["B", 0.4729, 0.4948, 0.6944], ["B", 0.9196, 0.5344, 0.8186], ["O", 0.3767, 0.0699, 0.628], ["O", 0.186, 0.4777, 0.815], ["O", 0.1772, 0.1642, 0.9289], ["O", 0.3762, 0.2523, 0.6563], ["B", 0.266, 0.5425, 0.7497], ["B", 0.4923, 0.705, 0.7221], ["O", 0.0004, 0.1668, 0.6285], ["P", 0.8787, 0.5539, 0.8687], ["O", 0.4753, 0.0197, 0.5889], ["O", 0.8546, 0.8334, 0.6743], ["O", 0.2818, 0.6176, 0.6714], ["B", 0.8384, 0.2876, 0.7991], ["O", 0.0371, 0.0359, 0.9677], ["O", 0.9892, 0.5147, 0.9647], ["O", 0.9225, 0.3382, 0.6254], ["O", 0.996, 0.8636, 0.9108], ["O", 0.6432, 0.9819, 0.9336], ["B", 0.9969, 0.1561, 0.5946], ["O", 0.1277, 0.2916, 0.5878], ["O", 0.8285, 0.4022, 0.8093], ["O", 0.345, 0.1523, 0.5864], ["O", 0.9444, 0.6273, 0.9261], ["O", 0.6544, 0.3579, 0.5883], ["B", 0.8722, 0.9685, 0.6811], ["B", 0.1194, 0.1847, 0.9076], ["O", 0.6901, 0.8182, 0.5881], ["O", 0.5401, 0.2687, 0.7333], ["B", 0.8144, 0.0569, 0.8201], ["O", 0.9325, 0.2951, 0.7278], ["O", 0.5156, 0.4817, 0.588], ["B", 0.7342, 0.1049, 0.6752], ["O", 0.5356, 0.527, 0.9662], ["O", 0.6568, 0.3248, 0.965], ["O", 0.8768, 0.6006, 0.8375], ["B", 0.9459, 0.3204, 0.7004], ["O", 0.3567, 0.3774, 0.7064], ["O", 0.2817, 0.2109, 0.7427], ["B", 0.8492, 0.218, 0.7485], ["B", 0.7682, 0.8748, 0.8565], ["O", 0.7968, 0.6571, 0.9669], ["B", 0.7204, 0.9846, 0.9563], ["O", 0.9891, 0.4915, 0.5869], ["O", 0.4981, 0.9974, 0.9681], ["O", 0.1745, 0.6596, 0.9327], ["O", 0.1701, 0.3287, 0.8975], ["O", 0.3342, 0.6879, 0.968], ["O", 0.0743, 0.442, 0.6937], ["B", 0.16, 0.4855, 0.6712], ["O", 0.7555, 0.0693, 0.7473], ["O", 0.338, 0.0128, 0.7526], ["O", 0.5346, 0.4891, 0.6711], ["B", 0.2147, 0.7358, 0.6009], ["B", 0.5814, 0.4172, 0.6015], ["B", 0.5797, 0.6883, 0.824], ["B", 0.6672, 0.5981, 0.9534], ["O", 0.7943, 0.7935, 0.6283], ["O", 0.673, 0.6065, 0.9249], ["O", 0.808, 0.1207, 0.9673], ["O", 0.1727, 0.8198, 0.5865], ["O", 0.9969, 0.7766, 0.6466], ["O", 0.0054, 0.6999, 0.8803], ["B", 0.9865, 0.7336, 0.907], ["B", 0.5616, 0.0392, 0.9434], ["O", 0.3689, 0.6616, 0.737], ["O", 0.2363, 0.3294, 0.8487], ["O", 0.8694, 0.9679, 0.7151], ["O", 0.7546, 0.9908, 0.6746], ["O", 0.8203, 0.0078, 0.8449], ["P", 0.7488, 0.9341, 0.7342], ["B", 0.9366, 0.4573, 0.6124], ["O", 0.8413, 0.2433, 0.6822], ["O", 0.1353, 0.3925, 0.6503], ["O", 0.2695, 0.5371, 0.8654], ["O", 0.1749, 0.5577, 0.7685], ["B", 0.2988, 0.339, 0.7312], ["O", 0.7959, 0.978, 0.7969], ["B", 0.3047, 0.132, 0.6401], ["O", 0.5516, 0.1431, 0.9295], ["B", 0.7261, 0.846, 0.7857], ["O", 0.9026, 0.4301, 0.8688], ["O", 0.5988, 0.0834, 0.6692], ["O", 0.8351, 0.1926, 0.8177], ["B", 0.2455, 0.7285, 0.9562], ["O", 0.6888, 0.8566, 0.9684], ["O", 0.1604, 0.0779, 0.6373], ["B", 0.0181, 0.304, 0.635], ["B", 0.173, 0.1666, 0.9581], ["P", 0.2919, 0.4845, 0.8373], ["O", 0.8263, 0.6926, 0.5876], ["O", 0.6322, 0.7189, 0.7982], ["B", 0.7727, 0.7702, 0.6011], ["O", 0.6512, 0.3762, 0.9177], ["O", 0.0135, 0.0879, 0.6732], ["O", 0.0603, 0.617, 0.8071], ["O", 0.8557, 0.2859, 0.772], ["B", 0.4862, 0.9489, 0.6642], ["B", 0.3984, 0.0773, 0.6005], ["B", 0.6899, 0.5103, 0.91], ["O", 0.198, 0.8164, 0.9675], ["O", 0.8659, 0.1543, 0.5869], ["B", 0.9504, 0.9332, 0.8937], ["O", 0.9087, 0.5491, 0.6271], ["B", 0.0326, 0.5956, 0.9414], ["B", 0.0625, 0.1099, 0.6476], ["O", 0.299, 0.6843, 0.5898], ["O", 0.5773, 0.4139, 0.629], ["O", 0.5909, 0.8536, 0.7238], ["O", 0.1728, 0.2999, 0.9671]]}, "definitions": "The barrier for holes is the channel's valence edge less the insulator's, and that for electrons is the insulator's conduction edge less the channel's. By our own rule, the glass's valence edge passes over one filled level for every 20 anions, which in oxides usually puts it 0.2 to 0.7 eV under the highest, and with nitrogen can put it further. Its conduction edge passes over up to as many empty levels that are spread over fewer than ten atoms.", "run_times": ["r²SCAN and HSE06 on the channel's crystal (8 atoms): 8 s on 16 vCPUs (Intel Xeon).", "melt, quench and vibrations of the glass with PET-MAD, 6 runs (130 atoms): 2,866 to 3,003 s each on 4 vCPUs (AMD EPYC).", "r²SCAN relaxation of the glass in the DFT code, with no result: 2,467 s on 16 vCPUs (Intel Xeon).", "r²SCAN relaxation of the glass in the DFT code, 5 runs (130 atoms): 525 to 730 s each on 16 vCPUs (AMD EPYC, Intel Xeon).", "levels of the glass in the DFT code, once with HSE06 and twice with dielectric-dependent PBE0, 5 runs (130 atoms): 299 to 601 s each on 16 vCPUs (AMD EPYC, Intel Xeon).", "melt and quench of the insulator on the channel with PET-MAD, 10 runs (300 atoms): 768 to 2,213 s each on 16 vCPUs (AMD EPYC, Intel Xeon).", "r²SCAN relaxation of the stack in the DFT code, 10 runs (396 atoms): 282 to 508 s each on 16 vCPUs (AMD EPYC, Intel Xeon)."]}